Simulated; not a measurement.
{"formula": "MgZnO2", "space_group": "P3m1", "property": "surface energy and band edges", "of": {"face": "(1 0 -1 1)", "terminations": ["Mg, with O at 1.09 Å beneath it as cut", "Zn, with O at 0.53 Å beneath it as cut"]}, "method": {"name": "r²SCAN on a slab", "program": "dft"}, "notes": ["The cut breaks 10.5 Mg–O (1.96 to 1.98 Å) and 5.2 Zn–O (1.98 Å) bonds per nm², for the two new faces together.", "The slab's two sides differ, so its energy and stress are their means, and any pair of numbers is in the order of the terminations.", "The slab is bare and stoichiometric. A learned potential (PET-OMat) chose its cut.", "The remaining notes are on the crystal's structure and ground state.", "The gap of an oxide of Zn, Cd, In or tetravalent Sn in r²SCAN is often half the real one."], "caution": "Some of these results are doubtful; see the notes after them.", "structure": {"cell": {"a": 3.261, "c": 5.128}, "sites": [["Mg", "1a", 0, 0, 0], ["Zn", "1b", "1/3", "2/3", 0.4939], ["O", "1a", 0, 0, 0.6131], ["O", "1b", "1/3", "2/3", 0.1078]], "relaxed_in": "r²SCAN", "starting_structure": "a calculated one from the Materials Project", "slab": {"atoms": 36, "thickness_A": 22.3, "surface_cell": {"a": 3.26, "b": 6.08, "gamma": 74.4}}}, "values": {"mean_surface_energy_J_per_m2": null, "ionisation_energy_eV": null, "electron_affinity_eV": null}, "ground_state": {"method": "r²SCAN", "program": "dft", "energy_above_hull_meV_per_atom": 53, "magnetic_order": "none"}, "notes_on_the_results": {"notes": ["As cut, the slab has an electric field inside, from a polar cut or from charge that passes between its sides, and it wasn't relaxed. Another termination of this face needn't have one. Such a field tilts a slab's levels, and makes its energy depend on its thickness. So its figures are unreliable, and none is given as a value."], "on_the_method": {"known_error": "None applies, since it gives no value."}}, "run_times": {"this_property": ["The learned potential PET-OMat, first guess at the structure, which DFT may not use (4 atoms): 10 s on 4 vCPUs (Intel Xeon).", "The learned potential PET-OMat, screening and relaxations of candidate slabs, 4 runs (at most 128 atoms): from 20 s (1 face) to 4.9 min (12 faces) on 16 vCPUs (AMD EPYC), summing to 6.4 min.", "r²SCAN single point, 6 runs (cell with vacuum): from 17 s (32 atoms, 28 k-points) to 2.1 min (36 atoms, 153 k-points) on 16 vCPUs (AMD EPYC), summing to 3.9 min.", "r²SCAN single point, 11 runs: from 5 s (4 atoms, 245 k-points) to 66 s (4 atoms, 4,131 k-points) on 4 vCPUs, summing to 3.9 min.", "r²SCAN relaxation in a fixed cell, 2 runs (cell with vacuum, 4 steps): 26 s (24 atoms, 20 k-points) and 37 s (28 atoms, 12 k-points) on 4 vCPUs.", "r²SCAN relaxation in a fixed cell, 2 runs (cell with vacuum, 4 steps): 17 s (32 atoms, 20 k-points) and 26 s (44 atoms, 12 k-points) on 16 vCPUs (AMD EPYC).", "r²SCAN single point with band energies, 2 runs (cell with vacuum): 39 s (32 atoms, 28 k-points, bands at 37 k-points) and 73 s (44 atoms, 16 k-points, bands at 38 k-points) on 16 vCPUs (AMD EPYC).", "r²SCAN single point with band energies, 2 runs (4 atoms, bands at 1 k-point): 5 s (240 k-points) and 6 s (196 k-points) on 4 vCPUs (AMD EPYC).", "HSE06 single point (4 atoms, 240 k-points): 5 s on 16 vCPUs (AMD EPYC).", "HSE06 single point, 2 runs (cell with vacuum): 81 s (24 atoms, 12 k-points) and 2.3 min (28 atoms, 9 k-points) on 16 vCPUs (AMD EPYC).", "Together these used 4.8 vCPU-hours.", "These runs were for 4 cuts of its faces together."]}}